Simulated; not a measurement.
{"formula": "Rb3Ag2CuCl8", "space_group": "C2/m", "property": "band gap", "method": {"name": "HSE06, without phonons or spin–orbit coupling, but for the values that name the coupling", "program": "dft", "known_error": "In our one test on a compound with trivalent Cu, Ag or Au, the mixed-valent AgO, HSE06's gap was a few tenths of an eV narrower than the measured one. But that measurement is probably of its wider, direct gap, so the test may show no error. HSE06 often overstates other metals' gaps between d levels."}, "notes": ["If this gap lies between the filled and the empty d levels of Ag and Cu, HSE06 may overstate it, since in pyrite it sets such levels over 1 eV farther apart than GW does (Zhang and Jiang, 2021, Front. Chem. 9, 747972).", "HSE06's band edges were sought on its k-mesh, at points where the ground state's bands lie at or near their edges, and where its own levels pointed to a narrower gap. So a place that symmetry doesn't fix is usually taken from those bands, and is only rough.", "Coordinates of k are in the reciprocal axes of the conventional cell.", "The remaining notes are on the crystal's structure and ground state.", "r²SCAN binds monovalent Cu in halides too weakly against divalent Cu and the metal, by 0.3 to 0.5 eV for each Cu atom in our tests against measurement. So it makes the real CuCl, CuBr and CuI unstable, and halides with less Cu too stable."], "structure": {"cell": {"a": 13.205, "b": 6.518, "c": 9.224, "beta": 102.8}, "sites": [["Rb", "2a", 0, 0, 0], ["Rb", "4i", 0.354, 0, 0.6211], ["Ag", "4i", 0.2845, 0, 0.1693], ["Cu", "2c", 0, 0, 0.5], ["Cl", "4i", 0.1633, 0, 0.3273], ["Cl", "4i", 0.3601, 0, 0.9619], ["Cl", "8j", 0.0817, 0.2356, 0.6572]], "relaxed_in": "r²SCAN+rVV10", "starting_structure": "a calculated one from the Alexandria database"}, "values": {"band_gap_eV": 1.07, "gap_type": "indirect", "valence_top_at": "near k = (0.27, 0, 0.4)", "conduction_bottom_at": "near k = (0.98, 0.4, −0.5)", "least_direct_gap_eV": 1.12, "least_direct_gap_at": "near k = (0.01, 0.39, 0.42)", "band_gap_with_spin_orbit_eV": 1.06}, "ground_state": {"method": "r²SCAN+rVV10", "program": "dft", "energy_above_hull_meV_per_atom": 63, "band_gap_eV": 0.65, "magnetic_order": "none"}, "notes_on_the_results": {"notes": ["The gap with spin–orbit coupling is HSE06's, less the 0.01 eV that the coupling takes from the gap in r²SCAN on this structure.", "The remaining notes are on the crystal's structure and ground state.", "The crystal's relaxation began in space group P-3m1 with 14 atoms in the primitive cell, and didn't keep that symmetry."]}, "run_times": {"this_property": ["HSE06 single point with band energies (14 atoms, 48 k-points, bands at 9 k-points): 70 s on 32 vCPUs (Intel Xeon).", "HSE06 single point (14 atoms, 48 k-points): 2.6 min on 32 vCPUs (Intel Xeon).", "r²SCAN single point, 2 runs (14 atoms): 13 s (30 k-points) and 23 s (108 k-points) on 4 vCPUs (Intel Xeon).", "r²SCAN single point with band energies, 3 runs (14 atoms, 72 k-points): from 24 s (bands at 15 k-points) to 41 s (bands at 68 k-points) on 4 vCPUs (Intel Xeon), summing to 1.8 min.", "r²SCAN+SOC single point with band energies (14 atoms, 48 k-points, with a search for the band edges over many further k-points): 44 s on 16 vCPUs (Intel Xeon).", "Together these used 2.4 vCPU-hours."]}}